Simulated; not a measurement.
{"series": "The hop of an interstitial H in metals", "what_changes": "the host", "about": "These values are gathered from the members' own records, and the series may have further members that aren't given here. A pair of members is compared in the methods that have both. The methods disagree on it if two put it in opposite orders, each by more than any stated margin, and it's otherwise too close to tell if one is within that margin. Signs are counted likewise. A percentage is null where the mean size is within the margin. Agreement between methods doesn't show that they're right.", "quantities": [{"quantity": "the migration volume, in Å³", "methods_and_checks": ["Plane-wave PAW DFT, from supercells' stresses, with each method on its own lattice. This kind missed its check against measurements. The main methods missed five measured migration volumes, all small and four of them in metals, by 93% of their mean size on average, and one in its sign. PBEsol came within 15% on average of ten activation volumes of diffusion in Cu, Ag, Au and Al, but those are mostly the vacancy's formation. Five interstitials' anisotropies at rest in bcc metals came within 4% on average, though four were measured only as one range. No compound or saddle's anisotropy was checked. The k-mesh suits the barrier and the migration volume, in which its error mostly cancels, but is coarse for each state's own relaxation volume and dipole. "], "members": [{"member": "C54 TiSi2", "PBEsol": 0.9, "r²SCAN": 1.0, "RPBE": 1.0}, {"member": "WC-type TaN", "PBEsol": -0.4, "r²SCAN": -0.1, "RPBE": -0.2}, {"member": "bcc Mo", "PBEsol": 0.1, "r²SCAN": 0.1, "RPBE": 0.1}, {"member": "bcc Nb", "PBEsol": 0.1, "r²SCAN": 0.0, "RPBE": 0.1}, {"member": "bcc Ta", "PBEsol": 0.1, "r²SCAN": 0.1, "RPBE": 0.1}, {"member": "bcc W", "PBEsol": 0.1, "r²SCAN": 0.1, "RPBE": 0.1}, {"member": "fcc Ag", "PBEsol": 1.9, "r²SCAN": 2.0, "RPBE": 2.5}, {"member": "fcc Al", "PBEsol": 0.4, "r²SCAN": 0.4, "RPBE": 0.3}, {"member": "fcc Au", "PBEsol": -0.9, "r²SCAN": -0.4, "RPBE": -0.5}, {"member": "fcc Cu", "PBEsol": 1.3, "r²SCAN": 1.4, "RPBE": 1.6}, {"member": "fcc Ir", "PBEsol": 1.1, "r²SCAN": 1.2, "RPBE": 1.2}, {"member": "fcc Ni", "RPBE": 1.2, "PBEsol": 1.0}, {"member": "fcc Rh", "PBEsol": 1.2, "r²SCAN": 1.3, "RPBE": 1.4}, {"member": "fluorite-type CoSi2", "PBEsol": 1.2, "r²SCAN": 1.2, "RPBE": 1.3}, {"member": "hcp Co", "RPBE": 1.2, "PBEsol": 1.1}, {"member": "hcp Ru", "PBEsol": 1.0, "r²SCAN": 1.1, "RPBE": 1.1}, {"member": "hcp Ti", "PBEsol": 1.8, "r²SCAN": 2.1, "RPBE": 2.2}, {"member": "orthorhombic NiSi", "PBEsol": 1.6, "r²SCAN": 1.7, "RPBE": 1.8}, {"member": "rock-salt TaC", "PBEsol": -0.7, "r²SCAN": -0.9, "RPBE": -0.9}, {"member": "rock-salt TiC", "PBEsol": -1.0, "r²SCAN": -1.2, "RPBE": -1.2}, {"member": "rock-salt TiN", "PBEsol": 0.1, "r²SCAN": 0.1, "RPBE": 0.2}, {"member": "rock-salt ZrN", "PBEsol": 1.8, "r²SCAN": 2.1, "RPBE": 2.2}], "agreement": {"margin": 0.7, "RPBE against PBEsol": {"on_each_member's_sign": {"agree": 13, "disagree": 0, "too_close_to_tell": 9}, "on_each_pair's_order": {"agree": 139, "disagree": 0, "too_close_to_tell": 92}, "mean_difference": 0.136, "mean_absolute_difference_as_percent_of_the_mean_size": 20.2, "mean_absolute_difference_in_changes_between_members_as_percent_of_their_mean_size": 21.9}, "r²SCAN against PBEsol": {"on_each_member's_sign": {"agree": 11, "disagree": 0, "too_close_to_tell": 9}, "on_each_pair's_order": {"agree": 117, "disagree": 0, "too_close_to_tell": 73}, "mean_difference": 0.08, "mean_absolute_difference_as_percent_of_the_mean_size": 14.7, "mean_absolute_difference_in_changes_between_members_as_percent_of_their_mean_size": 17.3}}}]}